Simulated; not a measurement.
{"formula": "Na2USn2S6", "space_group": "C2/m", "property": "effective masses", "method": {"name": "r²SCAN+rVV10 without spin–orbit coupling or phonons, as the bare bands' conductivity masses, averaged over each edge's carriers at 300 K", "program": "The DFT code and BoltzTraP2 26.3.1"}, "notes": ["A carrier's mass is the harmonic mean over directions.", "The distance to the next band is the least at one k-point, among the states within 0.1 eV of the edge.", "A density-of-states mass gives the effective density of states at 300 K, and can lie under the conductivity mass where a band isn't parabolic.", "Values are capped at 50 mₑ. A heavier mass is only rough, and the interpolation's noise can make it far too light.", "In reality an actinide's 5f bands are much changed by spin–orbit coupling and by correlation, which are left out, so the figures for any edge that is made of them are only a rough guide.", "Coordinates of k are in the reciprocal axes of the conventional cell.", "The remaining notes are on the crystal's structure and ground state.", "The ground state's two gaps alone don't show whether spin–orbit coupling has inverted the bands.", "With spin–orbit coupling a gap in r²SCAN+rVV10 is usually too narrow, unless the bands are inverted, so it needn't be nearer the real one than the gap without."], "caution": "Some of these results are doubtful; see the notes after them.", "values": {"electron_mass_mₑ": "over 50", "electron_masses_by_direction_mₑ": {"along b": "over 50", "at 13° from [10−1]": "over 50", "at 16° from [101]": "over 50"}, "electron_density_of_states_mass_mₑ": 30, "effective_density_of_conduction_states_at_300_K_per_cm3": 4.1e+21, "conduction_bottom_at": "zone-boundary point k = (0.5, 0.5, 0)", "distance_to_the_next_conduction_band_eV": 0.13, "hole_mass_mₑ": 1.2, "hole_masses_by_direction_mₑ": {"along b": 0.8, "at 5° from a": 0.91, "at 5° from the normal to the ab plane": 15}, "hole_density_of_states_mass_mₑ": 3.6, "effective_density_of_valence_states_at_300_K_per_cm3": 1.7e+20, "valence_top_at": "zone-boundary point k = (0.5, 0.5, 0)", "distance_to_the_next_valence_band_eV": 0.41}, "structure": {"cell": {"a": 7.143, "b": 11.965, "c": 6.797, "beta": 110.82}, "sites": [["Na", "4g", 0, 0.1764, 0], ["U", "2c", 0, 0, 0.5], ["Sn", "4h", 0, 0.3309, 0.5], ["S", "4i", 0.2176, 0, 0.2766], ["S", "8j", 0.2289, 0.1574, 0.7249]], "relaxed_in": "r²SCAN+rVV10", "starting_structure": "a calculated one from the Alexandria database"}, "ground_state": {"method": "r²SCAN+rVV10", "program": "dft", "energy_above_hull_meV_per_atom": 90, "magnetic_order": "none"}, "notes_on_the_results": {"notes": ["Electrons, whose edge lies at the zone-boundary point k = (0.5, 0.5, 0): 110 mₑ along b, 140 at 13° from [10−1] and 560 at 16° from [101], with a harmonic mean of 170. Their density-of-states mass, with all bands and valleys, is 30.1 mₑ. At the edge's own wavevector, the next band lies 0.19 eV higher. Among the states within 0.1 eV of the edge, that vertical distance falls to about 0.13 eV.", "The gap of these bands, 0.56 eV, is well under HSE06's with spin–orbit coupling, 1.10, so their edges may be other states than the real ones, or have other shapes.", "The remaining notes are on the crystal's structure and ground state.", "At its size, the gap in r²SCAN+rVV10 is typically 20 to 40% too narrow, by our tests, and can be under half the real one."], "on_the_method": {"known_error": "We have no test on bands as narrow as its electrons', whose masses depend strongly on the functional, and whose real carriers often hop as small polarons."}}, "run_times": {"this_property": ["r²SCAN+rVV10 single point with band energies, 5 runs (11 atoms, 100 k-points): from 9 s (bands at 320 k-points) to 22 s (bands at 259 k-points) on 16 vCPUs, summing to 76 s.", "BoltzTraP2, band interpolation and Boltzmann transport (11 atoms, 6 bands, 581 irreducible k-points): 6 s on 4 vCPUs (AMD EPYC).", "Together these used 21 vCPU-minutes."]}}